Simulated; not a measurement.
{"property": "adsorption energy", "adsorbate": "BMe3", "adsorbate_name": "trimethylborane", "adsorbate_formula": "C3H9B", "surface": "α-cristobalite SiO₂(101) with 4.9 single silanols per nm²", "series": ["Adsorption of compounds of B on α-cristobalite SiO₂(101) with 4.9 single silanols per nm², changing the ligands", "Adsorption of the compounds MMe3 on α-cristobalite SiO₂(101) with 4.9 single silanols per nm², changing the central atom M", "Adsorption of BMe3 on hydroxylated crystalline oxides, changing the oxide", "Adsorption of BMe3 on hydroxylated SiO₂, changing its form and face", "Adsorption of BMe3 on the metals, nitrides and oxides that meet in selective deposition, changing the surface"], "definition": "The energy of the slab with one adsorbate, less those of the relaxed clean slab and the free adsorbate, so that a negative one means binding. It has no zero-point, thermal or spin–orbit term.", "method": "Plane-wave PAW DFT, with a dipole correction and Gaussian smearing of 0.01 eV, extrapolated to none. r²SCAN+rVV10 relaxed the slabs at a cutoff of 570 eV with the Γ point. rev-vdW-DF2, RPBE-D3, HSE06-D3 and ωB97M-V are self-consistent single points on those structures, at 510 eV (570 for ωB97M-V). D3 is the dftd3 library's, with zero damping for RPBE and Becke–Johnson damping for HSE06. The free adsorbate is in a box, at Γ, relaxed from a conformer that the learned potential OrbMol chose. The DFT code's cutoffs are the middle of a smooth edge, and its single points have its search for lower electronic states. The slab's runs have no spin, and that with the adsorbate was tested for a magnetic state.", "slab": "The slab was cut from the bulk crystal, with two sheets of tetrahedra. Its lowest layers are held at the bulk's places, and their cut bonds are capped with H. Its top was annealed with the learned potential PET-MAD-S 1.6, and r²SCAN+rVV10 then chose among several forms. Its cell has 64 O, 32 Si and 16 H, and one adsorbate on one side, which is 0.61 per nm².", "search": "The learned potential PET-MAD with D3 and another learned potential proposed poses from 240 starts and 48 further moves. DFT took a few steps in 10 trials, and went on to relax 4. The search was for the whole molecule, and didn't look for its reactions, whose products may lie much lower. Starts were put in contact, so a barrier may lie between the gas and a structure here.", "known_errors": "Against 14 measured energies of small molecules on hydroxylated silica, r²SCAN+rVV10 failed our check. It missed them by 0.51 eV on average (95% of their mean), mostly binding too strongly, and changes between like cases by 0.30 eV (326%). The other methods' errors in the energies were 83% in rev-vdW-DF2, 78% in RPBE-D3, 101% in HSE06-D3 and 93% in ωB97M-V. All but one of those cases set a powder against the best site of a small patch of glass, which has deep hollows and strained Si. They leave out additions across a Si–O bond, by a rule made after the first results. On quartz, the one crystal, r²SCAN+rVV10's error was 5%. None of those adsorbates had B. In 76 adsorptions of molecules on silicon and, less often, its oxide and nitride, mostly weak ones, the mean differences from our values corrected to CCSD(T) were 8% (0.05 eV) for r²SCAN+rVV10, 10% for rev-vdW-DF2, 12% for ωB97M-V, 15% for RPBE-D3 and 17% for HSE06-D3. In 70 random cases, two searches that were at least as thorough as this one differed by over 0.05 eV in five (by up to 1.2 eV, or about 50%), and in a sixth only one of them found a minimum with the molecule whole. So a lower structure is missed in a few per cent or more. In 25 cases, 1.3 to 2 times the area moved the energy by 0.02 eV on average (1%), and 0.19 at most. In 27 cases on nine crystalline faces, a slab half as thick again moved it by 0.01 eV on average (1%) and 0.08 at most, but on rutile TiO₂(110) the thickness moved it by up to 0.3 eV (12%).", "adsorption_energy_eV": {"r²SCAN+rVV10": -0.42, "rev-vdW-DF2": -0.34, "RPBE-D3": -0.36, "HSE06-D3": -0.42, "ωB97M-V": -0.43}, "agreement": "The 5 functionals agree on the sign. They span 0.09 eV, or 21% of r²SCAN+rVV10's value.", "in_r²SCAN+rVV10": {"geometry": {"about": "A bond here is a distance within 0.4 Å of the sum of two covalent radii, or 0.3 Å with H.", "binding": "No atom of it is within bonding distance of the surface, and it has no ordinary hydrogen bond.", "pair_that_comes_nearest_to_a_bond_ang": {"adsorbate B to surface O": 2.52}, "height_of_its_lowest_C_over_the_outermost_O_ang": 1.31, "its_most_changed_bonds_free_and_adsorbed_ang": {"B–C": [[1.568, 1.58], [1.567, 1.573], [1.567, 1.572]]}, "largest_move_in_the_slab_but_for_H_ang": {"O": 0.26}, "shortest_distance_to_its_periodic_images_ang": 8.52}, "parts_of_the_energy_eV": {"straining_the_slab": 0.05, "straining_the_adsorbate": 0.05, "joining_the_two_in_those_shapes": -0.52}, "rVV10's_term_within_the_whole_eV": -0.24, "bader_charges_e": {"net_on_the_adsorbate's_atoms": 0.0}, "dipole_of_the_free_adsorbate_debye": 0.04, "shift_of_the_vacuum_level_on_adsorption_eV": -0.1, "structure": {"about": "In Å, from the slab's nearest atom, with z along the outward normal.", "cell_ang": [[12.857, 0.0, 0.0], [-2.052, 12.692, 0.0], [0.0, 0.0, 29.0]], "adsorbate": ["B 2.25 -3.11 1.33", "C 1.15 -1.98 1.17", "H 0.52 -2.02 2.06", "H 0.49 -2.15 0.31", "H 1.57 -0.97 1.14", "C 3.53 -2.81 2.20", "H 3.25 -2.94 3.25", "H 4.36 -3.49 2.02", "H 3.89 -1.78 2.12", "C 1.91 -4.59 0.93", "H 1.44 -5.06 1.80", "H 2.79 -5.20 0.71", "H 1.20 -4.68 0.11"], "nearest_atoms_of_the_slab": ["H 0.00 0.00 0.00", "H 3.27 -0.16 -0.34", "O 3.53 -2.53 -0.75", "H 4.43 -2.53 -0.39", "O 0.43 -1.47 -2.28", "O -0.72 -3.83 -1.74", "O 1.80 -3.63 -2.46", "O 3.29 0.80 -0.35", "O 3.02 -6.96 -1.71", "O -0.28 0.57 -0.72", "Si 0.32 -3.03 -2.69", "O 4.18 -4.62 -2.29", "Si -0.43 -0.11 -2.19", "O 0.43 -7.12 -2.17", "Si 3.34 -3.24 -2.21", "H 7.10 -3.28 -0.27", "H -1.94 -6.39 -0.21", "O 6.76 -2.39 -0.41", "O -2.34 -5.53 -0.39", "Si -1.99 -4.83 -1.82", "Si 4.07 -6.18 -2.67", "Si 1.76 -7.97 -1.80"]}}, "orbital_levels_from_the_vacuum_eV": {"about": "A thin slab's edges differ from a thick crystal's, and may be those of either face. An empty level within 1.2 eV of the vacuum is left out.", "r²SCAN+rVV10": {"clean_slab_over_the_whole_zone": {"highest_filled": -8.31, "lowest_empty": -1.59}, "free_adsorbate": {"highest_filled": -7.38}, "with_the_adsorbate_on_the_mesh": {"highest_filled": -7.43, "lowest_empty": -1.47, "shares_of_those_on_the_adsorbate": [0.99, 0.06]}}, "HSE06": {"clean_slab_over_the_whole_zone": {"highest_filled": -9.17, "lowest_empty": -1.4}, "free_adsorbate": {"highest_filled": -8.11}, "with_the_adsorbate_on_the_mesh": {"highest_filled": -8.12, "lowest_empty": -1.28, "shares_of_those_on_the_adsorbate": [0.99, 0.11]}}}, "runs_below": "They are those on the slab with its adsorbate, and any that ran out of memory. The references' had like inputs, and are left out with their warnings. The first steps were stopped after six on purpose, which the DFT code can call a failure.", "run_times": ["relaxations with a learned potential, and not DFT (125 atoms): 39 s on one shared H100.", "search for poses with the learned potential PET-MAD-S 1.6.0 and D3 (125 atoms): 1,269 s on 16 vCPUs (AMD EPYC).", "r²SCAN+rVV10 first steps from several poses in the DFT code, 3 runs (125 atoms): 185 to 358 s each on 8 vCPUs (AMD EPYC).", "r²SCAN+rVV10 relaxation, 4 runs (125 atoms): 177 to 335 s each on 8 vCPUs (AMD EPYC, Intel Xeon).", "r²SCAN+rVV10 single point, 2 runs (125 atoms): 166 to 170 s each on 8 vCPUs (AMD EPYC).", "rev-vdW-DF2 and RPBE single points (125 atoms): 43 s on 8 vCPUs (AMD EPYC).", "HSE06 single point (125 atoms): 16 s on one H200.", "ωB97M-V single point (125 atoms): 21 s on one H200."]}